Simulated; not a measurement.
{"formula": "BaAg2GeTe3S", "space_group": "P1", "property": "Seebeck coefficient against doping and temperature", "of": {"carriers": "holes"}, "method": {"name": "Boltzmann equation at a constant relaxation time, on HSE06's bands with spin–orbit coupling, as our own script fitted them to its levels and r²SCAN's", "program": "The DFT code and BoltzTraP2 26.3.1", "known_error": "In our tests on 16 doped crystals with gaps under 1 eV in r²SCAN, it missed 66 measured coefficients by 20 μV/K in the median, and nine in ten by under 70."}, "notes": ["BoltzTraP2 interpolated the bands from 310 k-points that symmetry leaves distinct, and misses further points near the edges by about 2 meV.", "The undoped values hang on the gap, and the coefficient above all on the assumption that electrons and holes have the same relaxation time. At 300 and 600 K they hold only for a perfect crystal, since a real one's defects can outnumber so few carriers. At 300 K the coefficient can be tens of μV/K off, since the sums count no state over 18 kT from the Fermi level.", "Each mass is that of one parabolic band with as many holes and the same conductivity or Seebeck coefficient. Those are of the holes alone, and count the undoped crystal's own among them.", "The values without an axis are for grains of all orientations side by side. In so low a symmetry the axes are the conductivity's principal ones, which are found anew at each doping and temperature.", "While one sign of carrier conducts, the coefficient depends on how the relaxation time changes with energy, and not on its length. The second set of values has scattering in proportion to the density of states, which in doped crystals missed measurements by more, nearly always falling short, and sometimes had the wrong sign.", "The highest power factor is sought among the dopings of 10¹⁷ to 10²¹ per cm³ that give the coefficient the carriers' own sign, and leave the Fermi level within 0.5 eV of the gap.", "Doping only moves the Fermi level in the static crystal's bands, which is crude at 10²¹ per cm³. Phonon drag and polarons are left out, and whether the crystal can be so doped or so heated isn't calculated.", "The remaining notes are on the crystal's structure and ground state.", "r²SCAN+rVV10 puts Cu's and Ag's filled d levels too high, so such a compound's gap is typically 0.6 to 1.1 eV too narrow, and can close."], "caution": "Some of these results are doubtful; see the notes after them.", "structure": {"cell": {"a": 6.524, "b": 7.013, "c": 6.829, "alpha": 114.2, "beta": 114.47, "gamma": 98.97}, "sites": [["Ag", "1a", 0, 0, 0], ["Ag", "1a", 0.2542, 0.241, 0.8432], ["Ba", "1a", 0.2477, 0.6668, 0.5414], ["Ge", "1a", 0.6744, 0.2162, 0.5119], ["Te", "1a", 0.6694, 0.2011, 0.1248], ["Te", "1a", 0.7518, 0.8579, 0.4951], ["Te", "1a", 1.0478, 0.5688, 0.9251], ["S", "1a", 0.3159, 0.2054, 0.4721]], "relaxed_in": "r²SCAN+rVV10", "starting_structure": "a calculated one from the Open Quantum Materials Database"}, "values": {"net_doping_per_cm3": [1e+18, 1e+19, 1e+20, 1e+21], "seebeck_coefficient_microvolt_per_K": {"300 K": [411, 219, 70, 23], "600 K": [496, 304, 130, 47], "900 K": [244, 353, 178, 66]}, "seebeck_coefficient_with_scattering_by_density_of_states_microvolt_per_K": {"300 K": [362, 175, 37, -25], "600 K": [440, 250, 79, -27], "900 K": [126, 288, 114, -20]}, "seebeck_coefficient_by_axis_microvolt_per_K": {"best conducting": {"300 K": [409, 216, 68, 26], "600 K": [494, 301, 128, 50], "900 K": [310, 353, 176, 69]}, "second": {"300 K": [412, 220, 72, 21], "600 K": [498, 307, 132, 40], "900 K": [248, 356, 180, 57]}, "third": {"300 K": [414, 223, 72, 22], "600 K": [497, 308, 132, 49], "900 K": [92, 351, 180, 73]}}, "conductivity_over_relaxation_time_1e18_per_ohm_m_s": {"300 K": [0.056, 0.56, 5.2, 31], "600 K": [0.053, 0.53, 4.9, 30], "900 K": [0.088, 0.49, 4.5, 28]}, "conductivity_over_relaxation_time_by_axis_1e18_per_ohm_m_s": {"best conducting": {"300 K": [0.087, 0.87, 7.9, 47], "600 K": [0.082, 0.81, 7.4, 45], "900 K": [0.12, 0.74, 6.8, 42]}, "second": {"300 K": [0.053, 0.53, 5.1, 29], "600 K": [0.051, 0.51, 4.8, 28], "900 K": [0.086, 0.48, 4.4, 26]}, "third": {"300 K": [0.027, 0.27, 2.7, 16], "600 K": [0.027, 0.26, 2.5, 15], "900 K": [0.056, 0.25, 2.3, 15]}}, "undoped_seebeck_coefficient_microvolt_per_K": {"300 K": -122, "600 K": -63, "900 K": -47}, "undoped_seebeck_coefficient_with_scattering_by_density_of_states_microvolt_per_K": {"300 K": -319, "600 K": -192, "900 K": -140}, "undoped_seebeck_coefficient_by_axis_microvolt_per_K": {"best conducting": {"300 K": 62, "600 K": 35, "900 K": 18}, "second": {"300 K": -120, "600 K": -62, "900 K": -50}, "third": {"300 K": -439, "600 K": -229, "900 K": -154}}, "undoped_conductivity_over_relaxation_time_1e18_per_ohm_m_s": {"300 K": 3.7e-06, "600 K": 0.0054, "900 K": 0.077}, "undoped_conductivity_over_relaxation_time_by_axis_1e18_per_ohm_m_s": {"best conducting": {"300 K": 4.8e-06, "600 K": 0.0069, "900 K": 0.098}, "second": {"300 K": 3.5e-06, "600 K": 0.0052, "900 K": 0.075}, "third": {"300 K": 2.8e-06, "600 K": 0.0041, "900 K": 0.058}}, "undoped_carriers_of_each_sign_per_cm3": {"300 K": 30000000000000.0, "600 K": 4.5e+16, "900 K": 7e+17}, "fermi_level_below_the_valence_band_top_eV": {"300 K": [-0.06, 0.01, 0.14, 0.5], "600 K": [-0.17, -0.05, 0.12, 0.48], "900 K": [-0.29, -0.13, 0.09, 0.45]}, "conductivity_mass_in_electron_masses": {"300 K": [0.51, 0.51, 0.54, 0.92], "600 K": [0.53, 0.53, 0.57, 0.95], "900 K": [0.58, 0.58, 0.63, 1.0]}, "seebeck_mass_in_electron_masses": {"300 K": [0.53, 0.52, 0.52, 0.78], "600 K": [0.53, 0.53, 0.54, 0.78], "900 K": [0.55, 0.55, 0.57, 0.75]}, "highest_power_factor_over_relaxation_time_1e10_W_per_m_K2_s": {"300 K": 3.1, "600 K": 8.3, "900 K": 15}, "doping_at_that_power_factor_per_cm3": {"300 K": 3e+19, "600 K": 9e+19, "900 K": 2e+20}, "seebeck_coefficient_at_that_power_factor_microvolt_per_K": {"300 K": 139, "600 K": 139, "900 K": 134}, "gap_of_these_bands_eV": 0.65}, "ground_state": {"method": "r²SCAN+rVV10", "program": "dft", "energy_above_hull_meV_per_atom": 49, "magnetic_order": "none"}, "notes_on_the_results": {"notes": ["The bands are r²SCAN's, corrected by a fit to HSE06's own levels at 44 k-points. Near the edges the fit misses a point that is left out of it by about 3 meV, on average.", "The bands have a gap of 0.65 eV, against a gap of 0.26 eV in r²SCAN with spin–orbit coupling.", "Within 0.3 eV of their top, the valence bands have maxima at the zone-boundary point k = (0.5, 0.5, −0.5) (one valley). Here k is in the reciprocal axes of the conventional cell. Valleys with a barrier of under 15 meV between them count as one.", "The undoped crystal's own electrons and holes change the coefficient by 10 μV/K or more up to 10¹⁸ per cm³ at 900 K, and the second set's often at heavier doping and lower temperature too. Those values hang on the gap, and on giving electrons and holes the same relaxation time.", "The remaining notes are on the crystal's structure and ground state.", "The crystal's relaxation moved far from the starting structure."]}, "run_times": {"this_property": ["r²SCAN single point (8 atoms, 48 k-points): 16 s on 4 vCPUs (AMD EPYC).", "r²SCAN single point (8 atoms, 180 k-points): 12 s on 16 vCPUs (AMD EPYC).", "r²SCAN single point with band energies (8 atoms, 100 k-points, bands at 301 k-points): 27 s on 16 vCPUs (AMD EPYC).", "r²SCAN single point with band energies, 2 runs (8 atoms, 100 k-points): 30 s (bands at 15 k-points) and 32 s (bands at 24 k-points) on 4 vCPUs (AMD EPYC).", "r²SCAN+SOC single point with band energies, 4 runs (8 atoms, 96 k-points): from 40 s (bands at 14 k-points) to 68 s (bands at 92 k-points) on 16 vCPUs, summing to 3.4 min.", "Gaussian-process model of a hybrid's correction to the bands, 3 runs: 1 to 2 s each on 4 vCPUs (AMD EPYC), summing to 4 s.", "HSE06+SOC single point with band energies, 2 runs (8 atoms, 3×3×3 k-mesh, light settings): 4.7 min (bands at 12 k-points) and 7.2 min (bands at 18 k-points) on 16 vCPUs (Intel Xeon).", "BoltzTraP2, band interpolation and Boltzmann transport (8 atoms, 6 bands, 310 irreducible k-points): 5 s on 4 vCPUs (AMD EPYC).", "BoltzTraP2, band interpolation and search for valleys (8 atoms, 6 bands, 310 irreducible k-points): 4 s on 4 vCPUs (AMD EPYC).", "Together these used 4.3 vCPU-hours."]}}